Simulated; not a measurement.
{"formula": "ScRu2Ga", "space_group": "P4/mmm", "property": "plasma frequency and Fermi velocity", "method": {"name": "r²SCAN", "program": "The DFT code and BoltzTraP2 26.3.1", "known_error": "In our tests on 28 metals, its plasma frequencies missed the measured ones by 13% in the median and were mostly too high, most of all in the magnets Fe and FeSn, at 1.7 and 2.6 times the measured."}, "notes": ["BoltzTraP2 interpolated the bands from 312 irreducible k-points. The sums over the Fermi surface are at 300 K, without spin–orbit coupling. The plasma frequency is Drude's, unscreened. All electrons are taken to have one mean free path λ, which isn't calculated. Correlations that make electrons heavier are left out."], "values": {"plasma_frequency_eV": 5.82, "rms_fermi_velocity_1e5_m_per_s": 4.86, "resistivity_times_mean_free_path_1e-16_ohm_m2": 7.83, "lowest_plasma_frequency_eV": 5.34, "highest_plasma_frequency_eV": 6.67, "resistivity_times_mean_free_path_along_best_axis_1e-16_ohm_m2": 5.8, "resistivity_times_mean_free_path_along_worst_axis_1e-16_ohm_m2": 9.49}, "structure": {"cell": {"a": 3.15, "c": 6.033}, "sites": [["Sc", "1a", 0, 0, 0], ["Ru", "2h", 0.5, 0.5, 0.2712], ["Ga", "1b", 0, 0, 0.5]], "relaxed_in": "r²SCAN", "starting_structure": "a calculated one from the Open Quantum Materials Database"}, "ground_state": {"method": "r²SCAN", "program": "dft", "energy_above_hull_meV_per_atom": 50, "magnetic_order": "none"}, "notes_on_the_results": {"notes": ["The plasma frequency is 5.34 eV in the ab plane and 6.67 along c, with a root mean square of 5.82. On their own k-mesh, these sums have 0.82 states per eV and atom at the Fermi level.", "The resistivity times λ is 9.49 × 10⁻¹⁶ Ω m² in the ab plane and 5.80 along c, with a harmonic mean of 7.83.", "The remaining notes are on the crystal's structure and ground state.", "The crystal lies 50 meV per atom above another structure of this formula, one from OQMD in space group P4/mmm too but with its atoms arranged differently."]}, "run_times": {"this_property": ["r²SCAN single point with band energies, 3 runs (4 atoms, 810 k-points): from 7 s (bands at 126 k-points) to 10 s (bands at 320 k-points) on 4 vCPUs (AMD EPYC), summing to 25 s.", "BoltzTraP2, band interpolation and Boltzmann transport, 2 runs (4 atoms, 5 bands): 13 s (126 irreducible k-points) and 13 s (312 irreducible k-points) on 4 vCPUs (AMD EPYC).", "Together these used 3.4 vCPU-minutes."]}}